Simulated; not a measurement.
{"formula": "TiCr6P4", "space_group": "P-6m2", "property": "electric field gradients and quadrupole couplings", "method": {"name": "r²SCAN", "program": "dft", "known_error": "In our tests on 74 crystals, none a known magnet or with a U, 83 quadrupole couplings lay typically 10% from the measured ones, but small ones can be far off, and in four salts with nearly degenerate d orbitals Fe's Mössbauer splittings were mostly 1.6 to 3 times too large."}, "notes": ["The gradients are for atoms at rest. Vzz is the tensor's principal value of largest size. A coupling is the size of eQVzz/h, for the isotope's tabulated quadrupole moment Q (Stone, IAEA, INDC(NDS)-0833, 2021). A site's number counts its element's sites in the structure's order.", "The remaining notes are on the crystal's structure and ground state.", "r²SCAN puts the magnetic metals Cr, Fe and Co too low in energy beside many of their compounds, so one that has been made can seem unstable, most of all where that element is among its competing phases.", "r²SCAN can give a metal moments that are too large, or that the real one lacks, and can choose the wrong order."], "caution": "Some of these results are doubtful; see the notes after them.", "values": {"sites": {"Ti": {"Vzz_1e21_V_per_m2": 0.74, "asymmetry": 0.98, "isotope": "49Ti", "quadrupole_coupling_size_MHz": 4.41, "highest_NQR_line_MHz": 0.847}, "Cr1": {"Vzz_1e21_V_per_m2": -2.78, "asymmetry": 0.25, "isotope": "53Cr", "quadrupole_coupling_size_MHz": 10.1, "highest_NQR_line_MHz": 5.1}, "Cr2": {"Vzz_1e21_V_per_m2": 3.45, "asymmetry": 0.25, "isotope": "53Cr", "quadrupole_coupling_size_MHz": 12.5, "highest_NQR_line_MHz": 6.32}, "P1": {"Vzz_1e21_V_per_m2": -1.83, "asymmetry": 0.37}, "P2": {"Vzz_1e21_V_per_m2": -3.17, "asymmetry": 0.48}}}, "structure": {"cell": {"a": 7.079, "c": 3.208}, "sites": [["Ti", "1a", 0, 0, 0], ["Cr", "3j", 0.5389, 0.4611, 0], ["Cr", "3k", 0.1984, 0.8016, 0.5], ["P", "1c", "1/3", "2/3", 0], ["P", "3k", 0.8278, 0.1722, 0.5]], "relaxed_in": "r²SCAN", "starting_structure": "a calculated one, made by putting other elements into a structure from the Materials Project or the Crystallography Open Database and relaxing it with the learned potential PET-OMat"}, "ground_state": {"method": "r²SCAN", "program": "dft", "energy_above_hull_meV_per_atom": 51, "magnetic_order": "antiferromagnetic"}, "notes_on_the_results": {"notes": ["At Cr1, Cr2, P1 and P2, a coarser mesh of k-points may change the gradient by up to a quarter, or by 0.04 × 10²¹ V/m² where it is small.", "The gradients are those of the magnetic state, whose order, uneven filling of the orbitals or slight distortion can give a site a gradient or an asymmetry that the structure's symmetry forbids. Where it makes a site's atoms differ, the largest is given. Vzz runs from −2.78 to −2.49 at Cr1, from +3.07 to +3.45 at Cr2 and from −3.17 to −1.69 at P2. An NQR line leaves out the hyperfine field of that order, which would split it.", "Where the asymmetry is near 1, Vzz's sign and axis say little.", "The remaining notes are on the crystal's structure and ground state.", "In its magnetic order, a distortion strains the crystal by up to 0.4% and shifts atoms by up to 0.10 Å, which is averaged out in the structure that is given."]}, "run_times": {"this_property": ["r²SCAN single point with electric field gradients, 2 runs (22 atoms, spin-polarised): 2.7 min (320 k-points) and 2.9 min (720 k-points) on 16 vCPUs."]}}